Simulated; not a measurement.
{"formula": "AgMoO2(PO4)", "space_group": "P2_1/c", "property": "point defect", "of": {"defect": "Sr on Ag's site", "site": ["Ag", "4e", 0.0829, 0.213, 0.1255]}, "method": {"name": "r²SCAN supercell at one k-point, searched from several starting structures in PBEsol, corrected for its size, and set against HSE06's band edges", "program": "VASP 6.6.1, with our DFT code for the band edges and the permittivity, and pydefect 0.10.1 for the correction"}, "notes": ["Charges from +1 to −1 were calculated, in a supercell of 144 atoms whose images lie 12.7 Å apart. There, at one mean-value k-point, away from Γ, VASP relaxed eleven defect structures with PBEsol, and then, with r²SCAN, the best at each charge that the defect held. A relaxation stops, often at its first step in the second functional, once it is predicted to gain under 4 meV more in the first or 8 meV in the second, and that gain is counted. One that runs out of steps may have up to 50 meV left. The size correction (after Kumagai and Oba) uses a static permittivity of 12.9 to 18.3 by axis. Of two sites it is on the one that is lowest at a charge of +1, by 0.29 eV in PBEsol. Its other charges were started only there, and on another site its levels may differ.", "Only the nearest neighbours are listed, so longer bonds may be left out. In such a compound of Mo, HSE06's gap may be too wide as well as too narrow, and the levels' depths err with it. The edges' error also passes into the formation energies of charged states, and of those with a shallow or localised carrier.", "The remaining notes are on the crystal's structure and ground state.", "r²SCAN puts Cu's and Ag's filled d levels too high, so such a compound's gap is typically 0.8 to 1.5 eV too narrow, and can close."], "caution": "Some of these results are doubtful; see the notes after them.", "structure": {"cell": {"a": 6.346, "b": 11.924, "c": 13.408, "beta": 115.66}, "sites": [["Ag", "4e", 0.0829, 0.213, 0.1255], ["Ag", "4e", 0.3725, 0.7019, 0.8587], ["Mo", "4e", 0.1438, 0.1014, 0.8851], ["Mo", "4e", 0.3759, 0.6019, 0.1311], ["P", "4e", 0.1897, 0.1129, 0.4356], ["P", "4e", 0.3663, 0.5414, 0.6233], ["O", "4e", 0.0373, 0.1644, 0.7556], ["O", "4e", 0.0626, 0.5683, 0.1208], ["O", "4e", 0.1072, 0.9613, 0.8581], ["O", "4e", 0.1492, 0.6164, 0.5959], ["O", "4e", 0.1957, 0.2374, 0.4656], ["O", "4e", 0.2741, 0.6752, 0.0078], ["O", "4e", 0.2918, 0.0704, 0.0624], ["O", "4e", 0.2955, 0.096, 0.3526], ["O", "4e", 0.3342, 0.0509, 0.5429], ["O", "4e", 0.444, 0.7037, 0.2316], ["O", "4e", 0.4765, 0.1083, 0.9174], ["O", "4e", 0.4961, 0.5248, 0.7476]], "relaxed_in": "r²SCAN", "starting_structure": "a calculated one from the Materials Project"}, "values": {"host_band_gap_eV": 3.35, "stable_charges": [1, 0], "further_charges_may_be_stable": true, "transition_levels": [{"charges": "+1/0", "above_valence_band_eV": 2.43, "below_conduction_band_eV": 0.93, "kind": "electron localised at the defect"}], "formation_energy_with_fermi_level_at_valence_band_top_eV": {"+1": -1.79, "0": 0.64}, "formation_energy_with_fermi_level_in_mid_gap_eV": -0.11, "growth_for_these_energies": {"favours_the_defect": "most", "chemical_potentials_from_elements_at_0_K_eV": {"Sr": -7.14, "Ag": 0.0}, "in_equilibrium_with": ["elemental Ag", "solid SrMo₂O₄(PO₄)₂ from OQMD"]}, "unpaired_electrons": {"+1": 0, "0": 1}, "capture_of_a_carrier": {"charge_before": 0, "captures": "hole", "zero_phonon_line_eV": 2.43, "relaxation_energy_eV": 0.68, "mean_phonon_energy_meV": 86, "huang_rhys_factor": null, "classical_barrier_to_nonradiative_capture_eV": 1.12, "emission_peak_if_radiative_eV": 1.75, "emission_width_at_300_K_eV": 0.59}}, "ground_state": {"method": "r²SCAN", "program": "our DFT code", "energy_above_hull_meV_per_atom": 0, "magnetic_order": "none"}, "notes_on_the_results": {"notes": ["Aligned by the mean electrostatic potential, HSE06's valence-band top lies 0.84 eV below r²SCAN's, and its conduction-band bottom 0.37 eV above r²SCAN's, whose gap is 2.15 eV with the supercell's settings. Unless it is said below, a deep level stays put while those edges move, so its depth changes by that edge's shift.", "At the level (+1/0) the electron is localised on a single Mo (one with 6 O neighbours). Its energy is taken from the orbital that it fills, in the distorted cell with that orbital empty, since r²SCAN would spread it out, and moves with the conduction-band bottom from r²SCAN to HSE06. It isn't known whether the defect can turn negative, since no starting structure put a second electron into the first one's distortion.", "At a charge of +1, it has 8 O at 2.50 to 2.98 Å, where Ag had 8 O at 2.39 to 3.08 Å. At a charge of 0 the defect has the localised electron. 71% of its orbital is on one Mo, with 8% on one O nearby. The Mo's 6 bonds to O, of 1.72 to 2.12 Å, lengthen by between 0.01 and 0.08 Å. Farther out, two Ag at 3.90 to 4.02 Å move most, by 0.24 to 0.27 Å.", "At a charge of 0 the defect can capture a hole from the valence-band top, which frees 2.43 eV. The atoms then move, by 4.6 amu^½ Å in mass-weighted distance, and give 0.68 eV to phonons, so the emission peaks at 1.75 eV. Of that relaxation, 0.24 eV is the correction for the cell's size, mostly for the ions' polarisation beyond it. The motion and its forces are only those within the cell. By the forces that set off that motion, the phonons' mean energy is 86 meV, and so the Huang–Rhys factor is 7.9. That makes the band 0.57 eV wide at half its height in the cold, and 0.59 eV at 300 K. The two states' parabolas cross 1.1 eV up, which is the classical barrier to capture without light. Any error in HSE06's gap passes into these energies. Stiff modes rule the phonons' mean energy, and far softer ones the atoms' motion, so that Huang–Rhys factor can't be trusted. The hole is taken from its band's edge, though by this method it first traps itself in this crystal, by 0.62 eV, which would lower the zero-phonon line by as much. In our tests in GaN, this method's emission peaks were 0.15 to 0.9 eV too low.", "At a charge of −1 the extra electrons spread widely from each of the search's usual starting structures that settled in PBEsol, whose conduction band lies too low. A DX centre isn't ruled out.", "By this method an electron also traps itself in the perfect crystal, by 0.52 eV, so no more than the rest of its depth binds it to the defect.", "O₂ is taken as no richer than at 1000 K and 1 bar, and all else is at 0 K. With the Fermi level less than 1.79 eV above the valence-band top its energy is below zero, so it would form until it had pushed the Fermi level back."], "on_the_method": {"known_error": "Twenty donors' levels were 0.15 eV from measured ones on average, but the seven deeper than 0.1 eV were 0.4 off and the worst 1.4; formation energies were 0.5 eV off for Schottky and Frenkel pairs, nearly all in halides, and a like calculation of neutral oxygen vacancies was 0.8 eV off."}}, "run_times": {"this_property": ["Our DFT code, r²SCAN single point (72 atoms, 12 k-points): 20 s on 16 vCPUs (Intel Xeon).", "Our DFT code, HSE06 single point with band energies (72 atoms, 6 k-points, bands at 1 k-point): 4.4 min on 32 vCPUs (Intel Xeon).", "Our DFT code, r²SCAN single point with band energies (72 atoms, 24 k-points, bands at 4 k-points): 16 s on 16 vCPUs (AMD EPYC).", "Our DFT code, r²SCAN DFPT Γ-point phonons, permittivity and Born charges with their ground state (72 atoms, 20 k-points, further k-points of its own for the field's response): 19 min on 16 vCPUs (Intel Xeon).", "pydefect, finite-size charge corrections, 18 runs: 2 to 3 s each on 4 vCPUs, summing to 41 s.", "Its runs, timed or not, include those on the perfect crystal, and any on an element, but not those behind its hull of competing phases."]}}